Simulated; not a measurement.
{"material": "amorphous Y₀.₆Mg₀.₄O₁.₃ on 4H-SiC", "family": "amorphous insulators on GaN and silicon carbide", "design": {"channel": "4H-SiC", "host": "Y", "guest": "Mg", "share": 0.4, "nitrogen": 0}, "what": "one periodic stack of amorphous Y₀.₆Mg₀.₄O₁.₃ and 4H-SiC(0001), with two interfaces", "formula": "Mg17Y26C120H24O68Si120", "method": "Quenched from the melt with the learned potential PET-MAD, and partly relaxed in r²SCAN with the channel's inner planes held. The barriers use this stack's line-up, HSE06 edges for the channel, and dielectric-dependent PBE0 edges for the vibrating glass. The channel is two mirrored halves, whose backs are capped with hydrogen and face each other across a gap.", "check_against_measurements": {"summary": "Barriers for holes were compared with 18 photoemission values from three groups, mostly of simple oxides on GaN. A change of insulator within one group's values was 0.63 eV off, against 1.03 eV for predicting no change, but among the metal oxides alone it was hardly better than predicting no change. Barriers for electrons failed the same check (1.6 eV off, no better than no change), and oxynitrides, the interface's own dipole and the other properties are unchecked.", "properties": {"barrier for holes": {"bar": "missed, with an error in a change of 0.63 eV, where 0.5 was allowed and predicting no change gives 1.03", "least_change_taken_as_resolved": "0.65 eV"}}, "failed": {"barrier for electrons": "an error in a change of 1.63 eV, against a bar of 0.50 and 1.60 for predicting no change"}}, "known_limit": "Against 12 measured cases on GaN and SiC, ten of this method's conduction edges were within about 0.8 eV, as often high as low. MgO's was about 3 eV too low, and that of an oxide of Al and Ti 1.5 eV too high. So a change in the barrier for electrons between insulators was no better than predicting none.", "caveats": ["By our own rule, a cell is partly crystallised if its cations' strongest Bragg peak is over half a perfect crystal's. Glassy ones have 0.15 to 0.4 of it, and some lie between.", "The hybrid's gaps of these glasses can miss those of real films by about 2 eV either way. Silica's is 9.9 eV against a measured 8.9 (Afanas'ev and Stesmans, 2000), and MgO's barriers on GaN are 2.3 eV for holes and 0.1 for electrons, against a measured 1.2 and 2.8 (Supardan and colleagues, 2019)."], "quench_ps": 13.8, "partly_crystallised": false, "strongest_bragg_peak_of_the_cations": 0.395, "barriers_ev": {"electrons": 0.267, "holes": 2.173}, "r2scan_gap_at_one_k_point_ev": 1.568, "largest_force_left_ev_angstrom": 0.085, "structure_from_learned_potential": {"lattice_angstrom": [[9.228, 5.328, 0.0], [-9.228, 5.328, 0.0], [0.0, 0.0, 46.608]], "sites_fractional": [["Si", 0.003, 0.5014, 0.5889], ["Si", 0.1704, 0.8409, 0.5894], ["Si", 0.0013, 0.0022, 0.5897], ["Si", 0.1748, 0.3407, 0.588], ["Si", 0.337, 0.6736, 0.5878], ["Si", 0.3368, 0.1708, 0.5814], ["Si", 0.5006, 0.5058, 0.5877], ["Si", 0.6711, 0.8394, 0.5892], ["Si", 0.5073, 0.006, 0.5884], ["Si", 0.672, 0.3335, 0.5881], ["Si", 0.8368, 0.6699, 0.5899], ["Si", 0.8385, 0.1705, 0.5882], ["C", 0.1684, 0.672, 0.5753], ["C", 0.338, 0.0037, 0.5744], ["C", 0.1687, 0.1694, 0.5748], ["C", 0.337, 0.5065, 0.5737], ["C", 0.5039, 0.8384, 0.5745], ["C", 0.5049, 0.3384, 0.5746], ["C", 0.6703, 0.6706, 0.5753], ["C", 0.8372, 0.0034, 0.5746], ["C", 0.6713, 0.1696, 0.5741], ["C", 0.8363, 0.5026, 0.5752], ["C", 0.0025, 0.8363, 0.5757], ["C", 0.0053, 0.3366, 0.5745], ["Si", 0.1664, 0.6673, 0.5345], ["Si", 0.3338, 0.9997, 0.5334], ["Si", 0.1659, 0.1667, 0.5336], ["Si", 0.3339, 0.5017, 0.5338], ["Si", 0.5011, 0.8343, 0.5342], ["Si", 0.5014, 0.3346, 0.5334], ["Si", 0.6675, 0.6679, 0.5346], ["Si", 0.8337, 0.0002, 0.5344], ["Si", 0.6679, 0.167, 0.5339], ["Si", 0.8342, 0.5006, 0.5345], ["Si", 0.9996, 0.8331, 0.5347], ["Si", 0.0008, 0.3341, 0.5342], ["C", 0.1667, 0.5, 0.5206], ["C", 0.3333, 0.8333, 0.5206], ["C", 0.1667, 1.0, 0.5206], ["C", 0.3333, 0.3333, 0.5206], ["C", 0.5, 0.6667, 0.5206], ["C", 0.5, 0.1667, 0.5206], ["C", 0.6667, 0.5, 0.5206], ["C", 0.8333, 0.8333, 0.5206], ["C", 0.6667, 1.0, 0.5206], ["C", 0.8333, 0.3333, 0.5206], ["C", 0.0, 0.6667, 0.5206], ["C", 0.0, 0.1667, 0.5206], ["Si", 0.1667, 0.5, 0.4799], ["Si", 0.3333, 0.8333, 0.4799], ["Si", 0.1667, 1.0, 0.4799], ["Si", 0.3333, 0.3333, 0.4799], ["Si", 0.5, 0.6667, 0.4799], ["Si", 0.5, 0.1667, 0.4799], ["Si", 0.6667, 0.5, 0.4799], ["Si", 0.8333, 0.8333, 0.4799], ["Si", 0.6667, 1.0, 0.4799], ["Si", 0.8333, 0.3333, 0.4799], ["Si", 0.0, 0.6667, 0.4799], ["Si", 0.0, 0.1667, 0.4799], ["C", 0.1667, 0.6667, 0.4664], ["C", 0.3333, 0.0, 0.4664], ["C", 0.1667, 0.1667, 0.4664], ["C", 0.3333, 0.5, 0.4664], ["C", 0.5, 0.8333, 0.4664], ["C", 0.5, 0.3333, 0.4664], ["C", 0.6667, 0.6667, 0.4664], ["C", 0.8333, 0.0, 0.4664], ["C", 0.6667, 0.1667, 0.4664], ["C", 0.8333, 0.5, 0.4664], ["C", 0.0, 0.8333, 0.4664], ["C", 0.0, 0.3333, 0.4664], ["Si", 0.1667, 0.6667, 0.4259], ["Si", 0.3333, 0.0, 0.4259], ["Si", 0.1667, 0.1667, 0.4259], ["Si", 0.3333, 0.5, 0.4259], ["Si", 0.5, 0.8333, 0.4259], ["Si", 0.5, 0.3333, 0.4259], ["Si", 0.6667, 0.6667, 0.4259], ["Si", 0.8333, 0.0, 0.4259], ["Si", 0.6667, 0.1667, 0.4259], ["Si", 0.8333, 0.5, 0.4259], ["Si", 0.0, 0.8333, 0.4259], ["Si", 0.0, 0.3333, 0.4259], ["C", 1.0, 0.5, 0.4125], ["C", 0.1667, 0.8333, 0.4125], ["C", 0.0, 0.0, 0.4125], ["C", 0.1667, 0.3333, 0.4125], ["C", 0.3333, 0.6667, 0.4125], ["C", 0.3333, 0.1667, 0.4125], ["C", 0.5, 0.5, 0.4125], ["C", 0.6667, 0.8333, 0.4125], ["C", 0.5, 1.0, 0.4125], ["C", 0.6667, 0.3333, 0.4125], ["C", 0.8333, 0.6667, 0.4125], ["C", 0.8333, 0.1667, 0.4125], ["Si", 1.0, 0.5, 0.3719], ["Si", 0.1667, 0.8333, 0.3719], ["Si", 0.0, 0.0, 0.3719], ["Si", 0.1667, 0.3333, 0.3719], ["Si", 0.3333, 0.6667, 0.3719], ["Si", 0.3333, 0.1667, 0.3719], ["Si", 0.5, 0.5, 0.3719], ["Si", 0.6667, 0.8333, 0.3719], ["Si", 0.5, 1.0, 0.3719], ["Si", 0.6667, 0.3333, 0.3719], ["Si", 0.8333, 0.6667, 0.3719], ["Si", 0.8333, 0.1667, 0.3719], ["C", 0.1667, 0.6667, 0.3584], ["C", 0.3333, 0.0, 0.3584], ["C", 0.1667, 0.1667, 0.3584], ["C", 0.3333, 0.5, 0.3584], ["C", 0.5, 0.8333, 0.3584], ["C", 0.5, 0.3333, 0.3584], ["C", 0.6667, 0.6667, 0.3584], ["C", 0.8333, 0.0, 0.3584], ["C", 0.6667, 0.1667, 0.3584], ["C", 0.8333, 0.5, 0.3584], ["C", 0.0, 0.8333, 0.3584], ["C", 0.0, 0.3333, 0.3584], ["H", 0.1667, 0.6667, 0.3354], ["H", 0.3333, 0.0, 0.3354], ["H", 0.1667, 0.1667, 0.3354], ["H", 0.3333, 0.5, 0.3354], ["H", 0.5, 0.8333, 0.3354], ["H", 0.5, 0.3333, 0.3354], ["H", 0.6667, 0.6667, 0.3354], ["H", 0.8333, 0.0, 0.3354], ["H", 0.6667, 0.1667, 0.3354], ["H", 0.8333, 0.5, 0.3354], ["H", 0.0, 0.8333, 0.3354], ["H", 0.0, 0.3333, 0.3354], ["Si", 0.9929, 0.4975, 0.9985], ["Si", 0.1635, 0.833, 0.9995], ["Si", 0.996, 0.0003, 0.0004], ["Si", 0.1598, 0.3297, 0.0006], ["Si", 0.3271, 0.6613, 0.9992], ["Si", 0.3308, 0.1696, 0.9991], ["Si", 0.5009, 0.4995, 0.9976], ["Si", 0.6635, 0.8308, 0.0007], ["Si", 0.4949, 0.9995, 0.001], ["Si", 0.6644, 0.331, 0.0], ["Si", 0.8315, 0.6707, 0.9999], ["Si", 0.8268, 0.1632, 0.0002], ["C", 0.1617, 0.6635, 0.0123], ["C", 0.3291, 0.0005, 0.0132], ["C", 0.1632, 0.1661, 0.0137], ["C", 0.3314, 0.4973, 0.0123], ["C", 0.4942, 0.8298, 0.0131], ["C", 0.4991, 0.334, 0.0127], ["C", 0.6631, 0.6651, 0.0134], ["C", 0.8293, 0.9988, 0.0137], ["C", 0.6629, 0.1649, 0.014], ["C", 0.8307, 0.5007, 0.0128], ["C", 0.9988, 0.8347, 0.0135], ["C", 0.994, 0.3323, 0.0131], ["Si", 0.1656, 0.6659, 0.0535], ["Si", 0.3324, 0.0003, 0.0538], ["Si", 0.1663, 0.1665, 0.0541], ["Si", 0.3336, 0.4997, 0.0535], ["Si", 0.4987, 0.8324, 0.0539], ["Si", 0.4999, 0.3337, 0.0535], ["Si", 0.6657, 0.6659, 0.0539], ["Si", 0.8328, 0.9999, 0.0542], ["Si", 0.6661, 0.1665, 0.0543], ["Si", 0.8331, 0.5003, 0.0537], ["Si", 0.0, 0.8337, 0.054], ["Si", 0.9988, 0.3334, 0.0539], ["C", 0.1667, 0.5, 0.0674], ["C", 0.3333, 0.8333, 0.0674], ["C", 0.1667, 1.0, 0.0674], ["C", 0.3333, 0.3333, 0.0674], ["C", 0.5, 0.6667, 0.0674], ["C", 0.5, 0.1667, 0.0674], ["C", 0.6667, 0.5, 0.0674], ["C", 0.8333, 0.8333, 0.0674], ["C", 0.6667, 1.0, 0.0674], ["C", 0.8333, 0.3333, 0.0674], ["C", 0.0, 0.6667, 0.0674], ["C", 0.0, 0.1667, 0.0674], ["Si", 0.1667, 0.5, 0.108], ["Si", 0.3333, 0.8333, 0.108], ["Si", 0.1667, 1.0, 0.108], ["Si", 0.3333, 0.3333, 0.108], ["Si", 0.5, 0.6667, 0.108], ["Si", 0.5, 0.1667, 0.108], ["Si", 0.6667, 0.5, 0.108], ["Si", 0.8333, 0.8333, 0.108], ["Si", 0.6667, 1.0, 0.108], ["Si", 0.8333, 0.3333, 0.108], ["Si", 0.0, 0.6667, 0.108], ["Si", 0.0, 0.1667, 0.108], ["C", 0.1667, 0.6667, 0.1216], ["C", 0.3333, 0.0, 0.1216], ["C", 0.1667, 0.1667, 0.1216], ["C", 0.3333, 0.5, 0.1216], ["C", 0.5, 0.8333, 0.1216], ["C", 0.5, 0.3333, 0.1216], ["C", 0.6667, 0.6667, 0.1216], ["C", 0.8333, 0.0, 0.1216], ["C", 0.6667, 0.1667, 0.1216], ["C", 0.8333, 0.5, 0.1216], ["C", 0.0, 0.8333, 0.1216], ["C", 0.0, 0.3333, 0.1216], ["Si", 0.1667, 0.6667, 0.1621], ["Si", 0.3333, 0.0, 0.1621], ["Si", 0.1667, 0.1667, 0.1621], ["Si", 0.3333, 0.5, 0.1621], ["Si", 0.5, 0.8333, 0.1621], ["Si", 0.5, 0.3333, 0.1621], ["Si", 0.6667, 0.6667, 0.1621], ["Si", 0.8333, 0.0, 0.1621], ["Si", 0.6667, 0.1667, 0.1621], ["Si", 0.8333, 0.5, 0.1621], ["Si", 0.0, 0.8333, 0.1621], ["Si", 0.0, 0.3333, 0.1621], ["C", 1.0, 0.5, 0.1755], ["C", 0.1667, 0.8333, 0.1755], ["C", 0.0, 0.0, 0.1755], ["C", 0.1667, 0.3333, 0.1755], ["C", 0.3333, 0.6667, 0.1755], ["C", 0.3333, 0.1667, 0.1755], ["C", 0.5, 0.5, 0.1755], ["C", 0.6667, 0.8333, 0.1755], ["C", 0.5, 1.0, 0.1755], ["C", 0.6667, 0.3333, 0.1755], ["C", 0.8333, 0.6667, 0.1755], ["C", 0.8333, 0.1667, 0.1755], ["Si", 1.0, 0.5, 0.2161], ["Si", 0.1667, 0.8333, 0.2161], ["Si", 0.0, 0.0, 0.2161], ["Si", 0.1667, 0.3333, 0.2161], ["Si", 0.3333, 0.6667, 0.2161], ["Si", 0.3333, 0.1667, 0.2161], ["Si", 0.5, 0.5, 0.2161], ["Si", 0.6667, 0.8333, 0.2161], ["Si", 0.5, 1.0, 0.2161], ["Si", 0.6667, 0.3333, 0.2161], ["Si", 0.8333, 0.6667, 0.2161], ["Si", 0.8333, 0.1667, 0.2161], ["C", 0.1667, 0.6667, 0.2296], ["C", 0.3333, 0.0, 0.2296], ["C", 0.1667, 0.1667, 0.2296], ["C", 0.3333, 0.5, 0.2296], ["C", 0.5, 0.8333, 0.2296], ["C", 0.5, 0.3333, 0.2296], ["C", 0.6667, 0.6667, 0.2296], ["C", 0.8333, 0.0, 0.2296], ["C", 0.6667, 0.1667, 0.2296], ["C", 0.8333, 0.5, 0.2296], ["C", 0.0, 0.8333, 0.2296], ["C", 0.0, 0.3333, 0.2296], ["H", 0.1667, 0.6667, 0.2526], ["H", 0.3333, 0.0, 0.2526], ["H", 0.1667, 0.1667, 0.2526], ["H", 0.3333, 0.5, 0.2526], ["H", 0.5, 0.8333, 0.2526], ["H", 0.5, 0.3333, 0.2526], ["H", 0.6667, 0.6667, 0.2526], ["H", 0.8333, 0.0, 0.2526], ["H", 0.6667, 0.1667, 0.2526], ["H", 0.8333, 0.5, 0.2526], ["H", 0.0, 0.8333, 0.2526], ["H", 0.0, 0.3333, 0.2526], ["O", 0.6775, 0.2735, 0.8077], ["O", 0.8876, 0.5325, 0.8522], ["Y", 0.1511, 0.6654, 0.9324], ["O", 0.0032, 0.977, 0.7798], ["Y", 0.7747, 0.5137, 0.9362], ["O", 0.6724, 0.3252, 0.9648], ["Mg", 0.0912, 0.0217, 0.8195], ["Y", 0.495, 0.9777, 0.7053], ["Y", 0.3593, 0.1609, 0.8791], ["O", 0.8292, 0.6591, 0.625], ["Y", 0.9599, 0.57, 0.7294], ["Mg", 0.043, 0.3475, 0.6446], ["O", 0.6523, 0.0032, 0.6735], ["O", 0.0016, 0.0078, 0.624], ["O", 0.9473, 0.7797, 0.8211], ["Y", 0.3156, 0.582, 0.7117], ["Mg", 0.6277, 0.6596, 0.6923], ["O", 0.6187, 0.9162, 0.81], ["O", 0.9618, 0.9263, 0.9026], ["Y", 0.8081, 0.1465, 0.8181], ["O", 0.4766, 0.0488, 0.8524], ["Y", 0.3812, 0.8233, 0.8232], ["O", 0.2762, 0.1987, 0.8041], ["O", 0.1618, 0.8306, 0.9643], ["O", 0.4933, 0.4968, 0.6225], ["O", 0.6209, 0.59, 0.8065], ["Mg", 0.4131, 0.908, 0.8859], ["O", 0.6898, 0.5228, 0.6785], ["O", 0.3459, 0.865, 0.6716], ["O", 0.0048, 0.6535, 0.6863], ["Mg", 0.4944, 0.8289, 0.9498], ["Y", 0.0252, 0.145, 0.8756], ["O", 0.9636, 0.2755, 0.7849], ["O", 0.6596, 0.8308, 0.9655], ["Y", 0.1087, 0.495, 0.8602], ["O", 0.6717, 0.851, 0.6239], ["O", 0.5652, 0.9251, 0.9132], ["O", 0.7991, 0.3084, 0.7162], ["O", 0.1939, 0.3518, 0.6223], ["Mg", 0.9747, 0.2825, 0.713], ["O", 0.0075, 0.4951, 0.6239], ["O", 0.2928, 0.9618, 0.9074], ["O", 0.9897, 0.001, 0.9652], ["O", 0.2375, 0.7434, 0.8668], ["O", 0.8333, 0.8315, 0.688], ["Mg", 0.1174, 0.4958, 0.7812], ["Mg", 0.3667, 0.0239, 0.6483], ["O", 0.1606, 0.024, 0.8576], ["Mg", 0.3056, 0.9047, 0.7541], ["O", 0.3164, 0.4474, 0.7751], ["Mg", 0.353, 0.5251, 0.6457], ["Y", 0.0316, 0.7871, 0.8703], ["Y", 0.1268, 0.2201, 0.7695], ["O", 0.9659, 0.6397, 0.9092], ["O", 0.189, 0.8624, 0.6241], ["Y", 0.7057, 0.3146, 0.8618], ["Y", 0.6924, 0.2557, 0.7581], ["O", 0.8875, 0.1621, 0.912], ["Mg", 0.5069, 0.8415, 0.6476], ["Mg", 0.8758, 0.6975, 0.6667], ["O", 0.3683, 0.7857, 0.7325], ["Y", 0.1582, 0.6767, 0.6542], ["O", 0.3241, 0.6591, 0.9631], ["Mg", 0.9925, 0.3194, 0.9408], ["Mg", 0.4391, 0.1555, 0.8163], ["O", 0.3232, 0.177, 0.9645], ["Y", 0.8037, 0.5369, 0.8102], ["Y", 0.9379, 0.9076, 0.7327], ["O", 0.9783, 0.5797, 0.7804], ["O", 0.8911, 0.274, 0.8564], ["Y", 0.1639, 0.0101, 0.9369], ["O", 0.4789, 0.6809, 0.6746], ["O", 0.0986, 0.4732, 0.7355], ["O", 0.6822, 0.4463, 0.7482], ["O", 0.8443, 0.1806, 0.623], ["O", 0.4997, 0.324, 0.8462], ["O", 0.5066, 0.1792, 0.6795], ["Y", 0.8235, 0.9576, 0.9327], ["O", 0.8225, 0.1617, 0.9647], ["O", 0.6665, 0.3289, 0.623], ["Y", 0.7251, 0.2263, 0.6608], ["O", 0.2801, 0.9101, 0.7962], ["O", 0.155, 0.476, 0.9126], ["O", 0.8301, 0.6795, 0.9652], ["O", 0.7279, 0.7709, 0.7549], ["Y", 0.8481, 0.9995, 0.6559], ["Y", 0.773, 0.8355, 0.802], ["O", 0.0861, 0.8181, 0.7429], ["O", 0.1452, 0.3258, 0.9654], ["O", 0.9181, 0.0338, 0.8333], ["O", 0.5027, 0.498, 0.9622], ["O", 0.188, 0.4986, 0.672], ["O", 0.984, 0.4914, 0.9619], ["O", 0.0289, 0.1411, 0.7284], ["O", 0.5085, 0.0134, 0.6232], ["O", 0.239, 0.5845, 0.8182], ["O", 0.4858, 0.0916, 0.7455], ["Mg", 0.0654, 0.8006, 0.7854], ["O", 0.2022, 0.3522, 0.8558], ["Y", 0.368, 0.4192, 0.8228], ["Y", 0.6464, 0.1462, 0.9343], ["Y", 0.551, 0.5469, 0.7597], ["O", 0.4959, 0.9972, 0.9659], ["O", 0.2356, 0.2172, 0.9087], ["O", 0.9281, 0.2189, 0.6741], ["Y", 0.3098, 0.4097, 0.9346], ["Mg", 0.5687, 0.3647, 0.7048], ["Mg", 0.6489, 0.4847, 0.639], ["O", 0.6364, 0.3063, 0.9053], ["O", 0.4732, 0.4931, 0.7161], ["O", 0.3422, 0.6791, 0.6228]]}, "structure_after_r2scan": {"lattice_angstrom": [[9.228, 5.328, 0.0], [-9.228, 5.328, 0.0], [0.0, 0.0, 46.608]], "sites_fractional": [["Si", 0.0017, 0.4982, 0.5889], ["Si", 0.1694, 0.838, 0.5898], ["Si", 0.0013, 0.0, 0.5898], ["Si", 0.1739, 0.338, 0.5878], ["Si", 0.3364, 0.671, 0.5877], ["Si", 0.3358, 0.1693, 0.5798], ["Si", 0.4998, 0.5032, 0.5874], ["Si", 0.6711, 0.8367, 0.589], ["Si", 0.5077, 0.0043, 0.5886], ["Si", 0.6712, 0.3309, 0.5877], ["Si", 0.8367, 0.6675, 0.5901], ["Si", 0.8383, 0.1675, 0.5878], ["C", 0.1677, 0.6697, 0.5755], ["C", 0.3376, 0.002, 0.5749], ["C", 0.1679, 0.1674, 0.5744], ["C", 0.3363, 0.5043, 0.5737], ["C", 0.5035, 0.8366, 0.5747], ["C", 0.5042, 0.3361, 0.5742], ["C", 0.6701, 0.6684, 0.5754], ["C", 0.837, 0.001, 0.5746], ["C", 0.671, 0.1673, 0.5741], ["C", 0.8358, 0.5007, 0.5752], ["C", 0.0024, 0.8344, 0.5758], ["C", 0.0046, 0.3344, 0.5744], ["Si", 0.1659, 0.6668, 0.5347], ["Si", 0.3338, 0.9994, 0.5334], ["Si", 0.1656, 0.1664, 0.5333], ["Si", 0.3338, 0.5015, 0.5338], ["Si", 0.5013, 0.8341, 0.5343], ["Si", 0.5013, 0.3344, 0.5331], ["Si", 0.6676, 0.6676, 0.5346], ["Si", 0.8337, 0.9996, 0.5344], ["Si", 0.6679, 0.1665, 0.5339], ["Si", 0.8343, 0.5003, 0.5346], ["Si", 0.9994, 0.8325, 0.5349], ["Si", 0.0008, 0.3338, 0.5342], ["C", 0.1667, 0.5, 0.5206], ["C", 0.3333, 0.8333, 0.5206], ["C", 0.1667, 1.0, 0.5206], ["C", 0.3333, 0.3333, 0.5206], ["C", 0.5, 0.6667, 0.5206], ["C", 0.5, 0.1667, 0.5206], ["C", 0.6667, 0.5, 0.5206], ["C", 0.8333, 0.8333, 0.5206], ["C", 0.6667, 1.0, 0.5206], ["C", 0.8333, 0.3333, 0.5206], ["C", 0.0, 0.6667, 0.5206], ["C", 0.0, 0.1667, 0.5206], ["Si", 0.1667, 0.5, 0.4799], ["Si", 0.3333, 0.8333, 0.4799], ["Si", 0.1667, 1.0, 0.4799], ["Si", 0.3333, 0.3333, 0.4799], ["Si", 0.5, 0.6667, 0.4799], ["Si", 0.5, 0.1667, 0.4799], ["Si", 0.6667, 0.5, 0.4799], ["Si", 0.8333, 0.8333, 0.4799], ["Si", 0.6667, 1.0, 0.4799], ["Si", 0.8333, 0.3333, 0.4799], ["Si", 0.0, 0.6667, 0.4799], ["Si", 0.0, 0.1667, 0.4799], ["C", 0.1667, 0.6667, 0.4664], ["C", 0.3333, 0.0, 0.4664], ["C", 0.1667, 0.1667, 0.4664], ["C", 0.3333, 0.5, 0.4664], ["C", 0.5, 0.8333, 0.4664], ["C", 0.5, 0.3333, 0.4664], ["C", 0.6667, 0.6667, 0.4664], ["C", 0.8333, 0.0, 0.4664], ["C", 0.6667, 0.1667, 0.4664], ["C", 0.8333, 0.5, 0.4664], ["C", 0.0, 0.8333, 0.4664], ["C", 0.0, 0.3333, 0.4664], ["Si", 0.1667, 0.6667, 0.4259], ["Si", 0.3333, 0.0, 0.4259], ["Si", 0.1667, 0.1667, 0.4259], ["Si", 0.3333, 0.5, 0.4259], ["Si", 0.5, 0.8333, 0.4259], ["Si", 0.5, 0.3333, 0.4259], ["Si", 0.6667, 0.6667, 0.4259], ["Si", 0.8333, 0.0, 0.4259], ["Si", 0.6667, 0.1667, 0.4259], ["Si", 0.8333, 0.5, 0.4259], ["Si", 0.0, 0.8333, 0.4259], ["Si", 0.0, 0.3333, 0.4259], ["C", 1.0, 0.5, 0.4125], ["C", 0.1667, 0.8333, 0.4125], ["C", 0.0, 0.0, 0.4125], ["C", 0.1667, 0.3333, 0.4125], ["C", 0.3333, 0.6667, 0.4125], ["C", 0.3333, 0.1667, 0.4125], ["C", 0.5, 0.5, 0.4125], ["C", 0.6667, 0.8333, 0.4125], ["C", 0.5, 1.0, 0.4125], ["C", 0.6667, 0.3333, 0.4125], ["C", 0.8333, 0.6667, 0.4125], ["C", 0.8333, 0.1667, 0.4125], ["Si", 1.0, 0.5, 0.3719], ["Si", 0.1667, 0.8333, 0.3719], ["Si", 0.0, 0.0, 0.3719], ["Si", 0.1667, 0.3333, 0.3719], ["Si", 0.3333, 0.6667, 0.3719], ["Si", 0.3333, 0.1667, 0.3719], ["Si", 0.5, 0.5, 0.3719], ["Si", 0.6667, 0.8333, 0.3719], ["Si", 0.5, 1.0, 0.3719], ["Si", 0.6667, 0.3333, 0.3719], ["Si", 0.8333, 0.6667, 0.3719], ["Si", 0.8333, 0.1667, 0.3719], ["C", 0.1667, 0.6667, 0.3584], ["C", 0.3333, 0.0, 0.3584], ["C", 0.1667, 0.1667, 0.3584], ["C", 0.3333, 0.5, 0.3584], ["C", 0.5, 0.8333, 0.3584], ["C", 0.5, 0.3333, 0.3584], ["C", 0.6667, 0.6667, 0.3584], ["C", 0.8333, 0.0, 0.3584], ["C", 0.6667, 0.1667, 0.3584], ["C", 0.8333, 0.5, 0.3584], ["C", 0.0, 0.8333, 0.3584], ["C", 0.0, 0.3333, 0.3584], ["H", 0.1667, 0.6667, 0.3354], ["H", 0.3333, 0.0, 0.3354], ["H", 0.1667, 0.1667, 0.3354], ["H", 0.3333, 0.5, 0.3354], ["H", 0.5, 0.8333, 0.3354], ["H", 0.5, 0.3333, 0.3354], ["H", 0.6667, 0.6667, 0.3354], ["H", 0.8333, 0.0, 0.3354], ["H", 0.6667, 0.1667, 0.3354], ["H", 0.8333, 0.5, 0.3354], ["H", 0.0, 0.8333, 0.3354], ["H", 0.0, 0.3333, 0.3354], ["Si", 0.9936, 0.4954, 0.9987], ["Si", 0.1631, 0.8294, 0.9998], ["Si", 0.997, 0.9984, 0.0003], ["Si", 0.1608, 0.3287, 0.0012], ["Si", 0.3279, 0.6602, 0.0001], ["Si", 0.3296, 0.1674, 0.999], ["Si", 0.5002, 0.4986, 0.9984], ["Si", 0.6656, 0.8302, 0.0013], ["Si", 0.4945, 0.997, 0.0013], ["Si", 0.6634, 0.3286, 0.0002], ["Si", 0.8304, 0.6679, 0.9997], ["Si", 0.8284, 0.1621, 0.0004], ["C", 0.1617, 0.6615, 0.0127], ["C", 0.3287, 0.9988, 0.0131], ["C", 0.1633, 0.1644, 0.0139], ["C", 0.3312, 0.4961, 0.0129], ["C", 0.4956, 0.8289, 0.0135], ["C", 0.4982, 0.3316, 0.0128], ["C", 0.6638, 0.6638, 0.0137], ["C", 0.8311, 0.9981, 0.0139], ["C", 0.6631, 0.163, 0.014], ["C", 0.8304, 0.4987, 0.0127], ["C", 0.9983, 0.8321, 0.0134], ["C", 0.9948, 0.3311, 0.0133], ["Si", 0.1654, 0.6653, 0.0537], ["Si", 0.3322, 0.0001, 0.0537], ["Si", 0.1662, 0.166, 0.054], ["Si", 0.3335, 0.4994, 0.0537], ["Si", 0.499, 0.8322, 0.054], ["Si", 0.4996, 0.3331, 0.0535], ["Si", 0.6659, 0.6656, 0.054], ["Si", 0.8332, 0.9998, 0.0542], ["Si", 0.6661, 0.1661, 0.0542], ["Si", 0.8331, 0.4999, 0.0536], ["Si", 0.9998, 0.8332, 0.0538], ["Si", 0.9988, 0.3332, 0.0539], ["C", 0.1667, 0.5, 0.0674], ["C", 0.3333, 0.8333, 0.0674], ["C", 0.1667, 1.0, 0.0674], ["C", 0.3333, 0.3333, 0.0674], ["C", 0.5, 0.6667, 0.0674], ["C", 0.5, 0.1667, 0.0674], ["C", 0.6667, 0.5, 0.0674], ["C", 0.8333, 0.8333, 0.0674], ["C", 0.6667, 1.0, 0.0674], ["C", 0.8333, 0.3333, 0.0674], ["C", 0.0, 0.6667, 0.0674], ["C", 0.0, 0.1667, 0.0674], ["Si", 0.1667, 0.5, 0.108], ["Si", 0.3333, 0.8333, 0.108], ["Si", 0.1667, 1.0, 0.108], ["Si", 0.3333, 0.3333, 0.108], ["Si", 0.5, 0.6667, 0.108], ["Si", 0.5, 0.1667, 0.108], ["Si", 0.6667, 0.5, 0.108], ["Si", 0.8333, 0.8333, 0.108], ["Si", 0.6667, 1.0, 0.108], ["Si", 0.8333, 0.3333, 0.108], ["Si", 0.0, 0.6667, 0.108], ["Si", 0.0, 0.1667, 0.108], ["C", 0.1667, 0.6667, 0.1216], ["C", 0.3333, 0.0, 0.1216], ["C", 0.1667, 0.1667, 0.1216], ["C", 0.3333, 0.5, 0.1216], ["C", 0.5, 0.8333, 0.1216], ["C", 0.5, 0.3333, 0.1216], ["C", 0.6667, 0.6667, 0.1216], ["C", 0.8333, 0.0, 0.1216], ["C", 0.6667, 0.1667, 0.1216], ["C", 0.8333, 0.5, 0.1216], ["C", 0.0, 0.8333, 0.1216], ["C", 0.0, 0.3333, 0.1216], ["Si", 0.1667, 0.6667, 0.1621], ["Si", 0.3333, 0.0, 0.1621], ["Si", 0.1667, 0.1667, 0.1621], ["Si", 0.3333, 0.5, 0.1621], ["Si", 0.5, 0.8333, 0.1621], ["Si", 0.5, 0.3333, 0.1621], ["Si", 0.6667, 0.6667, 0.1621], ["Si", 0.8333, 0.0, 0.1621], ["Si", 0.6667, 0.1667, 0.1621], ["Si", 0.8333, 0.5, 0.1621], ["Si", 0.0, 0.8333, 0.1621], ["Si", 0.0, 0.3333, 0.1621], ["C", 1.0, 0.5, 0.1755], ["C", 0.1667, 0.8333, 0.1755], ["C", 0.0, 0.0, 0.1755], ["C", 0.1667, 0.3333, 0.1755], ["C", 0.3333, 0.6667, 0.1755], ["C", 0.3333, 0.1667, 0.1755], ["C", 0.5, 0.5, 0.1755], ["C", 0.6667, 0.8333, 0.1755], ["C", 0.5, 1.0, 0.1755], ["C", 0.6667, 0.3333, 0.1755], ["C", 0.8333, 0.6667, 0.1755], ["C", 0.8333, 0.1667, 0.1755], ["Si", 1.0, 0.5, 0.2161], ["Si", 0.1667, 0.8333, 0.2161], ["Si", 0.0, 0.0, 0.2161], ["Si", 0.1667, 0.3333, 0.2161], ["Si", 0.3333, 0.6667, 0.2161], ["Si", 0.3333, 0.1667, 0.2161], ["Si", 0.5, 0.5, 0.2161], ["Si", 0.6667, 0.8333, 0.2161], ["Si", 0.5, 1.0, 0.2161], ["Si", 0.6667, 0.3333, 0.2161], ["Si", 0.8333, 0.6667, 0.2161], ["Si", 0.8333, 0.1667, 0.2161], ["C", 0.1667, 0.6667, 0.2296], ["C", 0.3333, 0.0, 0.2296], ["C", 0.1667, 0.1667, 0.2296], ["C", 0.3333, 0.5, 0.2296], ["C", 0.5, 0.8333, 0.2296], ["C", 0.5, 0.3333, 0.2296], ["C", 0.6667, 0.6667, 0.2296], ["C", 0.8333, 0.0, 0.2296], ["C", 0.6667, 0.1667, 0.2296], ["C", 0.8333, 0.5, 0.2296], ["C", 0.0, 0.8333, 0.2296], ["C", 0.0, 0.3333, 0.2296], ["H", 0.1667, 0.6667, 0.2526], ["H", 0.3333, 0.0, 0.2526], ["H", 0.1667, 0.1667, 0.2526], ["H", 0.3333, 0.5, 0.2526], ["H", 0.5, 0.8333, 0.2526], ["H", 0.5, 0.3333, 0.2526], ["H", 0.6667, 0.6667, 0.2526], ["H", 0.8333, 0.0, 0.2526], ["H", 0.6667, 0.1667, 0.2526], ["H", 0.8333, 0.5, 0.2526], ["H", 0.0, 0.8333, 0.2526], ["H", 0.0, 0.3333, 0.2526], ["O", 0.6876, 0.2503, 0.808], ["O", 0.9036, 0.5076, 0.8536], ["Y", 0.1636, 0.6594, 0.9329], ["O", 0.0221, 0.9556, 0.7798], ["Y", 0.793, 0.5083, 0.9368], ["O", 0.6707, 0.3202, 0.965], ["Mg", 0.1081, 0.0042, 0.8196], ["Y", 0.4963, 0.9652, 0.7052], ["Y", 0.3699, 0.1451, 0.8797], ["O", 0.8296, 0.6551, 0.6252], ["Y", 0.9652, 0.5391, 0.7304], ["Mg", 0.0389, 0.338, 0.6446], ["O", 0.6514, 0.9903, 0.673], ["O", 0.0055, 0.0076, 0.6241], ["O", 0.9578, 0.7549, 0.8219], ["Y", 0.3203, 0.5713, 0.7103], ["Mg", 0.6296, 0.6511, 0.6915], ["O", 0.6349, 0.8977, 0.8108], ["O", 0.9675, 0.9136, 0.9031], ["Y", 0.8311, 0.1309, 0.817], ["O", 0.4926, 0.0359, 0.8539], ["Y", 0.3951, 0.8012, 0.8236], ["O", 0.2963, 0.1783, 0.8052], ["O", 0.1615, 0.8216, 0.9646], ["O", 0.4915, 0.4905, 0.6221], ["O", 0.6341, 0.5701, 0.8067], ["Mg", 0.4249, 0.8933, 0.8867], ["O", 0.6869, 0.511, 0.678], ["O", 0.3429, 0.8526, 0.6723], ["O", 0.0018, 0.6332, 0.6872], ["Mg", 0.4987, 0.8225, 0.9508], ["Y", 0.0352, 0.1263, 0.8758], ["O", 0.0033, 0.2566, 0.7873], ["O", 0.6658, 0.8319, 0.9663], ["Y", 0.1246, 0.4762, 0.8611], ["O", 0.6731, 0.8465, 0.6238], ["O", 0.5765, 0.9161, 0.9143], ["O", 0.8153, 0.2868, 0.7232], ["O", 0.1908, 0.3446, 0.6221], ["Mg", 0.981, 0.2575, 0.7144], ["O", 0.0039, 0.4883, 0.6239], ["O", 0.2985, 0.9419, 0.9081], ["O", 0.9938, 0.9978, 0.965], ["O", 0.2544, 0.7277, 0.8667], ["O", 0.8375, 0.8205, 0.6882], ["Mg", 0.1351, 0.4715, 0.7819], ["Mg", 0.3631, 0.0108, 0.649], ["O", 0.1747, 0.0046, 0.8578], ["Mg", 0.3092, 0.8764, 0.7546], ["O", 0.3321, 0.4267, 0.7765], ["Mg", 0.3501, 0.5175, 0.6445], ["Y", 0.0495, 0.7706, 0.8701], ["Y", 0.1532, 0.1988, 0.7687], ["O", 0.9811, 0.6368, 0.9095], ["O", 0.1891, 0.8578, 0.6246], ["Y", 0.7198, 0.2866, 0.8632], ["Y", 0.6755, 0.2355, 0.7588], ["O", 0.9026, 0.1538, 0.9121], ["Mg", 0.507, 0.8312, 0.647], ["Mg", 0.876, 0.6822, 0.6675], ["O", 0.3873, 0.7725, 0.7328], ["Y", 0.1557, 0.666, 0.654], ["O", 0.3262, 0.659, 0.9643], ["Mg", 0.9997, 0.3127, 0.9405], ["Mg", 0.4593, 0.1429, 0.8187], ["O", 0.3186, 0.1741, 0.964], ["Y", 0.8131, 0.514, 0.8128], ["Y", 0.9532, 0.8862, 0.7328], ["O", 0.9769, 0.5476, 0.7809], ["O", 0.9089, 0.2519, 0.8559], ["Y", 0.1611, 0.9917, 0.9367], ["O", 0.4812, 0.6705, 0.6734], ["O", 0.1142, 0.455, 0.736], ["O", 0.6641, 0.4183, 0.7452], ["O", 0.8438, 0.1734, 0.6227], ["O", 0.5198, 0.3102, 0.8476], ["O", 0.507, 0.1683, 0.6797], ["Y", 0.8257, 0.9476, 0.9324], ["O", 0.8262, 0.1603, 0.9648], ["O", 0.6613, 0.3231, 0.6226], ["Y", 0.7149, 0.2065, 0.6577], ["O", 0.2845, 0.8737, 0.7966], ["O", 0.1651, 0.4662, 0.913], ["O", 0.828, 0.672, 0.9648], ["O", 0.7479, 0.7562, 0.7558], ["Y", 0.8495, 0.9895, 0.6561], ["Y", 0.7889, 0.8164, 0.8027], ["O", 0.0938, 0.7885, 0.7435], ["O", 0.1489, 0.3243, 0.9661], ["O", 0.9318, 0.0113, 0.8334], ["O", 0.4998, 0.4973, 0.9632], ["O", 0.1872, 0.4898, 0.6712], ["O", 0.9857, 0.4883, 0.9619], ["O", 0.0441, 0.1191, 0.7278], ["O", 0.5105, 0.0118, 0.6237], ["O", 0.2567, 0.5643, 0.8191], ["O", 0.4735, 0.0695, 0.7449], ["Mg", 0.0717, 0.7716, 0.786], ["O", 0.2205, 0.3347, 0.8571], ["Y", 0.3821, 0.4006, 0.8232], ["Y", 0.6491, 0.1382, 0.9363], ["Y", 0.5599, 0.538, 0.7598], ["O", 0.4935, 0.99, 0.9662], ["O", 0.2392, 0.194, 0.9083], ["O", 0.9237, 0.2089, 0.6746], ["Y", 0.3144, 0.3809, 0.9362], ["Mg", 0.5616, 0.3556, 0.7042], ["Mg", 0.6482, 0.4809, 0.6384], ["O", 0.6533, 0.297, 0.9058], ["O", 0.4751, 0.4879, 0.7162], ["O", 0.3411, 0.6747, 0.6227]]}, "definitions": "The barrier for holes is the channel's valence edge less the insulator's, and that for electrons is the insulator's conduction edge less the channel's. By our own rule, the glass's valence edge passes over one filled level for every 20 anions, which in oxides usually puts it 0.2 to 0.7 eV under the highest, and with nitrogen can put it further. Its conduction edge passes over up to as many empty levels that are spread over fewer than ten atoms.", "run_times": ["r²SCAN and HSE06 on the channel's crystal (8 atoms): 8 s on 16 vCPUs (Intel Xeon).", "melt, quench and vibrations of the glass with PET-MAD, 6 runs (108 atoms): 1,832 to 1,926 s each on 4 vCPUs (AMD EPYC).", "r²SCAN relaxation of the glass in the DFT code, 6 runs (108 atoms): 109 to 269 s each on 16 vCPUs (AMD EPYC, Intel Xeon).", "levels of the glass in the DFT code, once with HSE06 and twice with dielectric-dependent PBE0, 6 runs (108 atoms): 342 to 834 s each on 16 vCPUs (AMD EPYC, Intel Xeon).", "melt and quench of the insulator on the channel with PET-MAD, 10 runs (279 atoms): 917 to 1,557 s each on 16 vCPUs (AMD EPYC, Intel Xeon).", "r²SCAN relaxation of the stack in the DFT code, 10 runs (375 atoms): 253 to 888 s each on 16 vCPUs (AMD EPYC, Intel Xeon)."]}